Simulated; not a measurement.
{"formula": "BaSrPd4Sn2", "space_group": "P-6m2", "property": "optical response and colour of a metal", "method": {"name": "r²SCAN", "program": "dft", "known_error": "In our tests on 21 metals, its reflectance near 633 nm missed the measured one by 4 percentage points in the median, but by 19 to 28 in copper, TiN and AuAl₂, and in an earlier test by 38 in VN."}, "notes": ["The spectrum is that of independent particles, without local fields or spin–orbit coupling. The free electrons' damping isn't calculated, but taken as 0.1 eV. The transitions between bands are smeared by 0.1 eV, and their lifetimes, which would smooth peaks and dips, are left out.", "A reflectance is a flat surface's at normal incidence, and the colour is that of its mirror reflection in daylight. They and ε are means over polarisations. The film is free-standing and has that mean ε, and the sunlight is AM1.5G. The sphere is far smaller than the wavelength, and a value for a range is a mean over photon energy.", "The lowest plasmon is taken as the first energy at which ε₁ rises through zero with an ε₂ under 2, or under 5 if that zero is sharp. The strongest peak of energy loss can lie far higher. Over 8 eV ε₁ often grazes zero, so the plasmon can be many eV wide, and another zero could have counted. Its energy hasn't been tested against measurement."], "values": {"unscreened_plasma_energy_of_free_electrons_eV": 5.64, "least_unscreened_plasma_energy_over_polarisations_eV": 1.5, "polarisation_of_plasmon_and_onset": "across c", "lowest_plasmon_eV": 9.81, "interband_onset_eV": null, "reflectance_percent": {"450 nm": 39, "550 nm": 46, "633 nm": 53, "650 nm": 56}, "permittivity_at_633_nm": {"ε1": -3.1, "ε2": 7.1}, "interband_ε2": {"0.5 eV": 12, "0.75 eV": 6.0, "1 eV": 4.2, "1.25 eV": 7.1, "1.5 eV": 11, "2 eV": 6.8, "3 eV": 5.4, "5 eV": 5.5}, "plasmonic_quality_−ε1/ε2_at_633_nm": 0.44, "colour_CIELAB": {"L*": 74, "a*": 4, "b*": 9, "C*": 10}, "sunlight_absorbed_by_an_opaque_piece_percent": 39, "daylight_through_a_10_nm_film_percent": 51, "width_of_hyperbolic_range_eV": 0.55, "absorption_of_a_small_sphere_in_water_um2_per_um3": {"400 to 700 nm": 35, "700 to 1350 nm": 4.4}, "mean_interband_ε2_from_800_to_2500_nm": 7.5}, "structure": {"cell": {"a": 4.617, "c": 10.828}, "sites": [["Ba", "1a", 0, 0, 0], ["Sr", "1d", "1/3", "2/3", 0.5], ["Pd", "2g", 0, 0, 0.3031], ["Pd", "2h", "1/3", "2/3", 0.2141], ["Sn", "2i", "2/3", "1/3", 0.2592]], "relaxed_in": "r²SCAN", "starting_structure": "a calculated one from the Open Quantum Materials Database"}, "ground_state": {"method": "r²SCAN", "program": "dft", "energy_above_hull_meV_per_atom": 19, "magnetic_order": "none"}, "notes_on_the_results": {"notes": ["The free electrons' plasma energy is 5.64 eV (6.8 across c and 1.5 along c). The plasmon is given for light polarised across c, where the crystal conducts best. That polarisation's ε₁ first rises through zero at 3.75 eV, but with an ε₂ of 3.9 that is too damped to count as a plasmon. With such a loss a zero counts only if its width is under a fifth of its energy, and this one's width is 2.48 eV. The lowest zero that is sharp, or has little loss, is the plasmon at 9.81 eV. By axis, the lowest plasmons are: none under 8 eV (a zero at 3.75 eV is too damped) across c and 5.20 eV (a zero at 0.21 eV is too damped) along c.", "Up to 8 eV, the mean ε₂ of the transitions between bands has local peaks of 13 at 1.4 eV and 6.5 at 4.6 eV. For light polarised across c, the ε₂ of the transitions between bands is already over 1 at 0.3 eV, the lowest energy that is looked at, so no onset is given. A clear window, in which it stays under 1 just above the plasmon, is looked for only where the plasmon lies under 5 eV.", "At 633 nm, by axis, ε is −5.5 + 5.7i across c and 1.6 + 9.8i along c. Depending on the polarisation, it reflects 60% across c and 39% along c, a contrast of 21 points.", "Between 0.5 and 5 eV, a small sphere of it in water absorbs with its most prominent peak at 3.60 eV, where its cross-section for each volume is 51 μm² per μm³ and ε is −0.41 + 4.2i for the polarisation that absorbs most. By 5 eV that cross-section has risen further, to 77. The sphere's plasmon needs ε₁ near −3.5 and a small ε₂.", "From 0.78 eV to 1.33 eV the crystal is hyperbolic: ε₁ is negative for one polarisation and positive for another, and in both larger in size than ε₂. The loss matters least at 0.94 eV, where ε is −49 + 11i across c and 10 + 2.3i along c. Its lower end is set by the positive ε₁, and just beyond it ε is 4.9 + 5.2i along c. Its upper end is set by the positive ε₁, and just beyond it ε is 24 + 25i along c."]}, "run_times": {"this_property": ["r²SCAN single point with independent-particle optics (8 atoms, 400 k-points, 148 bands, k·p interpolation between the k-points): 73 s on 4 vCPUs (AMD EPYC)."]}}